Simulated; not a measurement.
{"formula": "BaMgZn2Si2", "space_group": "P-3m1", "property": "band gap", "method": {"name": "HSE06, without phonons or spin–orbit coupling", "program": "dft", "known_error": "In our tests HSE06 closed several narrow gaps, of up to 0.3 eV, and an optical one of 0.75 eV. A zero can also be false where the real crystal has a lower symmetry."}, "values": {"band_gap_eV": 0.0}, "structure": {"cell": {"a": 4.252, "c": 8.154}, "sites": [["Ba", "1a", 0, 0, 0], ["Mg", "1b", 0, 0, 0.5], ["Zn", "2d", "1/3", "2/3", 0.3221], ["Si", "2d", "1/3", "2/3", 0.7151]], "relaxed_in": "r²SCAN", "starting_structure": "a calculated one from the Alexandria database"}, "ground_state": {"method": "r²SCAN", "program": "dft", "energy_above_hull_meV_per_atom": 52, "band_gap_eV": 0.0, "magnetic_order": "none"}, "notes_on_the_results": {"notes": ["The valence and conduction bands overlap, by at least 0.60 eV."]}, "run_times": {"this_property": ["HSE06 single point with band energies (6 atoms, 196 k-points, bands at 5 k-points): 21 s on 16 vCPUs (AMD EPYC)."]}}